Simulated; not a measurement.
{"formula": "MnInCl2F", "space_group": "P4/mmm", "property": "Bader charges", "method": {"name": "r²SCAN+U (U = 1.7 eV on Mn), with Bader's analysis of the density", "program": "our DFT code", "known_error": "In our tests on over 100 crystals, our DFT code's and VASP's mean charges of an element differed by 0.01 e in the median, and by about 0.3 e at most, in perchlorates, where our DFT code's match a calculation with all the electrons."}, "notes": ["A Bader charge is not an oxidation state: in a salt it's usually smaller, and in an alloy it also counts how the atoms share the space.", "Our own script averages the atoms' charges, and gives any maximum of the density on a bond between two like atoms of a non-metal or metalloid to those atoms.", "The remaining notes are on the crystal's structure and ground state.", "In our tests on five chlorides and bromides, the gap in r²SCAN with a U was up to 1.5 eV too narrow. We have tested no fluoride, whose gap may be several eV too narrow.", "r²SCAN+U can choose the wrong magnetic order, or give one to a crystal that really has none."], "structure": {"cell": {"a": 5.195, "c": 4.047}, "sites": [["Mn", "1a", 0, 0, 0], ["In", "1d", 0.5, 0.5, 0.5], ["Cl", "2f", 0, 0.5, 0], ["F", "1b", 0, 0, 0.5]], "relaxed_in": "r²SCAN+U (U = 1.7 eV on Mn)", "starting_structure": "a calculated one from the Alexandria database"}, "values": {"mean_charges_e": {"Mn": 1.55, "In": 0.83, "Cl": -0.78, "F": -0.83}, "mean_basin_volumes_Å3": {"Mn": 10.8, "In": 27.9, "Cl": 27.6, "F": 15.3}}, "ground_state": {"method": "r²SCAN+U", "program": "our DFT code", "energy_above_hull_meV_per_atom": 29, "magnetic_order": "antiferromagnetic"}, "run_times": {"this_property": ["Our DFT code, r²SCAN+U single point with Bader charges (10 atoms, 192 k-points, spin-polarised): 43 s on 4 vCPUs (Intel Xeon)."]}}